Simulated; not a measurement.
{"material": "R-3m Bi(0001) on P6₃/mmc Tl(0001)", "family": "joints between two conductors", "design": {"substrate": "Tl", "film": "Bi", "fit": 1}, "method": "One abrupt interface between two stoichiometric slabs in vacuum, at 0 K, with the film strained to the substrate. Indices are on the axes of each space group's standard setting. Each crystal was relaxed beforehand in r²SCAN+rVV10 in VASP. The learned potential PET-MAD ranked its faces and endings, and with D3 chose the arrangement, and but for magnetic metals and some other magnets set the film's thinning and inner displacements and each slab's far face, which DFT holds as they are. r²SCAN+rVV10 in our DFT code (PAW, 480 eV, dipole correction) relaxed up to 6 Å on each side of the interface, and the same atoms of each slab alone, for up to three pairs of endings. The values are those of the pair with the highest work of separation less the cost of its two cuts, which is the potential's less what the bare slabs gain in DFT.", "check_against_measurements": {"summary": "The works were compared with published values for 30 pairs. The 6 pairs of solid elements, whose values rest on estimated surface energies, were 0.27 J/m² off (root mean square), but the 24 of a metal on a carbide, nitride or boride, mostly measured as liquid drops and then raised by 28% (the median by which the solid metals' calculated surface energies exceed their liquids' measured surface tensions), were 1.3 J/m² too high on average, and their differences hardly beat predicting none (1.15 against 1.26 J/m²). The work functions of 41 faces, nearly all of elements, were 0.31 eV off, and 0.11 eV too low on average. Works between other compounds, and the distance, are unchecked. About a fifth of the library was added after this comparison: most of its magnets, ordered alloys and semimetals, every crystal of over 24 atoms, and those with Pr, Nd or a noble gas.", "properties": {"work of separation": {"bar": "missed, with an error in a change of 1.18 J/m², against a bar of 0.45 and 1.44 for predicting no change", "least_change_taken_as_resolved": "1.45 J/m²"}, "contact potential": {"bar": "missed, with an error in a change of 0.41 eV, against a bar of 0.30 and 0.82 for predicting no change", "least_change_taken_as_resolved": "0.45 eV"}}}, "warnings": ["Nothing tests how far the two crystals would react in time, or whether this interface could be grown. Other faces, endings or oxygen contents can give very different values."], "caution": "Some of these results are doubtful; see the notes after them.", "substrate": {"formula": "Tl", "space_group": "P6_3/mmc", "lattice_lengths_A": [3.499, 3.499, 5.533], "face": "(0001)", "cells_in_the_ending": 1, "outer_planes_before_relaxing": "Tl, Tl at 2.8 Å", "bare_work_function_eV": 3.67}, "film": {"formula": "Bi", "space_group": "R-3m", "lattice_lengths_A": [4.524, 4.524, 12.052], "face": "(0001)", "cells_in_the_ending": 1, "outer_planes_before_relaxing": "Bi, Bi at 1.6 Å", "note": "The lattice lengths are the unstrained crystal's, and the bare levels the strained film's.", "bare_work_function_eV": 4.27}, "fit": "4 cells of Bi(0001) on 7 of Tl(0001), with [2-1-10] along [5-4-10], in 74.2 Å² and 59 atoms; the film is strained by +2.3% and +2.3% in the plane and −3.0% along its normal", "values": {"work_of_separation_J_per_m2": 0.64, "shortest_distance_across_A": 3.17, "contact_potential_eV": 0.6}, "standard_errors": {}, "definitions": {"work_of_separation_J_per_m2": "The energy to part the interface into two relaxed slabs, with the film still strained.", "shortest_distance_across_A": "The shortest distance between an atom of the substrate and one of the film.", "contact_potential_eV": "The film's work function less the substrate's, on the bare faces that join."}, "search": ["the learned potential PET-MAD, with D3's dispersion, relaxed 32 placings, and has a work of separation of 0.63 J/m² for this one", "Tl ends, before relaxing and in one cell of its face, in Tl, Tl at 2.8 Å", "Bi ends, before relaxing and in one cell of its face, in Bi, Bi at 1.6 Å"], "other_endings": [], "bonding": "shortest distance across 3.17 Å (Bi–Tl, the film's atom first); contacts within 1.17 times their covalent radii and 0.7 Å of both atoms' shortest: Bi–Tl 9.4 per nm² at 3.17–3.42 Å", "structure": {"cell_A": [[-1.749, 9.09, 0.0], [-6.998, -6.06, 0.0], [0.0, 0.0, 38.4]], "symbols": "Tl Tl Tl Tl Tl Tl Tl Tl Tl Tl Tl Tl Tl Tl Tl Tl Tl Tl Tl Tl Tl Tl Tl Tl Tl Tl Tl Tl Tl Tl Tl Tl Tl Tl Tl Bi Bi Bi Bi Bi Bi Bi Bi Bi Bi Bi Bi Bi Bi Bi Bi Bi Bi Bi Bi Bi Bi Bi Bi", "substrate_atoms": 35, "positions_from_the_learned_potential_A": [[-3.5, -2.02, 7.45], [-5.25, -1.01, 10.26], [-3.5, -2.02, 13.02], [-5.23, -1.07, 15.73], [-3.39, -1.91, 18.74], [-5.25, 1.01, 7.45], [-7.0, 2.02, 10.26], [-5.25, 1.01, 13.02], [-7.05, 2.01, 15.7], [-5.23, 1.02, 18.3], [-1.75, 1.01, 7.45], [-3.5, 2.02, 10.26], [-1.75, 1.01, 13.02], [-3.46, 2.06, 15.72], [-1.82, 1.17, 18.73], [-3.5, 4.04, 7.45], [-5.25, 5.05, 10.26], [-3.5, 4.04, 13.02], [-5.3, 5.06, 15.88], [-3.68, 4.08, 18.68], [-7.0, 4.04, 7.45], [-7.0, -4.04, 10.26], [-7.0, 4.04, 13.02], [-7.02, -4.06, 15.81], [-7.15, 3.85, 18.64], [-7.0, -2.02, 7.45], [-1.75, 5.05, 10.26], [-7.0, -2.02, 13.02], [-1.75, 4.99, 15.85], [-6.8, -2.07, 18.68], [-1.75, 7.07, 7.45], [-1.75, -1.01, 10.26], [-1.75, 7.07, 13.02], [-1.73, -1.01, 15.91], [-1.67, 6.85, 18.66], [-7.03, -4.22, 30.95], [-6.16, -1.7, 29.4], [-4.39, -3.73, 26.89], [-7.02, -4.23, 25.35], [-3.51, 5.89, 23.03], [-4.39, -3.7, 21.46], [-4.4, 3.35, 30.95], [-3.53, 5.88, 29.4], [-1.77, 3.85, 26.89], [-4.39, 3.34, 25.34], [-6.14, -1.7, 23.04], [-1.78, 3.85, 21.46], [-7.9, 0.32, 30.95], [-7.03, 2.85, 29.4], [-5.27, 0.82, 26.89], [-7.9, 0.32, 25.34], [-2.65, 1.34, 23.04], [-5.27, 0.82, 21.49], [-3.53, -1.19, 30.95], [-2.66, 1.33, 29.4], [-0.89, -0.7, 26.89], [-3.53, -1.21, 25.34], [-7.01, 2.85, 23.04], [-0.89, -0.68, 21.47]], "relaxed_positions_A": [[-3.5, -2.02, 7.45], [-5.25, -1.01, 10.26], [-3.5, -2.02, 13.02], [-5.2, -0.97, 15.68], [-3.51, -2.03, 18.57], [-5.25, 1.01, 7.45], [-7.0, 2.02, 10.26], [-5.25, 1.01, 13.02], [-7.04, 2.1, 15.69], [-5.32, 0.93, 18.29], [-1.75, 1.01, 7.45], [-3.5, 2.02, 10.26], [-1.75, 1.01, 13.02], [-3.46, 2.12, 15.73], [-1.89, 1.0, 18.62], [-3.5, 4.04, 7.45], [-5.25, 5.05, 10.26], [-3.5, 4.04, 13.02], [-5.27, 5.14, 15.78], [-3.71, 3.96, 18.58], [-7.0, 4.04, 7.45], [-7.0, -4.04, 10.26], [-7.0, 4.04, 13.02], [-7.03, -3.94, 15.77], [-7.12, 3.86, 18.54], [-7.0, -2.02, 7.45], [-1.75, 5.05, 10.26], [-7.0, -2.02, 13.02], [-1.76, 5.11, 15.8], [-6.9, -2.17, 18.58], [-1.75, 7.07, 7.45], [-1.75, -1.01, 10.26], [-1.75, 7.07, 13.02], [-1.7, -0.92, 15.82], [-1.73, 6.8, 18.62], [-7.04, -4.24, 30.92], [-6.17, -1.72, 29.37], [-4.4, -3.75, 26.87], [-7.02, -4.22, 25.31], [-3.53, 5.86, 22.98], [-4.4, -3.71, 21.4], [-4.41, 3.33, 30.92], [-3.54, 5.86, 29.37], [-1.78, 3.83, 26.87], [-4.39, 3.36, 25.29], [-6.15, -1.72, 22.99], [-1.78, 3.86, 21.4], [-7.91, 0.3, 30.92], [-7.04, 2.83, 29.37], [-5.28, 0.8, 26.87], [-7.9, 0.33, 25.29], [-2.65, 1.32, 23.0], [-5.27, 0.84, 21.46], [-3.54, -1.21, 30.92], [-2.67, 1.31, 29.37], [-0.91, -0.72, 26.87], [-3.53, -1.19, 25.29], [-7.03, 2.83, 23.0], [-0.88, -0.68, 21.41]], "largest_force_eV_per_A": 0.022}, "notes_on_the_results": {"warnings": ["Bi has few states at its Fermi level, which its faces, strain or doping can therefore move, and it's calculated without spin–orbit coupling."]}, "run_times": ["structure search with the learned potential PET-MAD and D3 (59 atoms): 64 s on 16 vCPUs (AMD EPYC).", "r²SCAN+rVV10 relaxation of a slab in our DFT code, 3 runs (24 to 59 atoms): 31 to 240 s each on 16 vCPUs (Intel Xeon).", "r²SCAN+rVV10 single point of a slab in our DFT code (59 atoms): 148 s on 60 vCPUs (AMD EPYC).", "r²SCAN+rVV10 single point of a slab in our DFT code, 2 runs (24 to 35 atoms): 65 to 210 s each on 16 vCPUs (Intel Xeon)."]}